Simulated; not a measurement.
{"formula": "Ca6GaAl", "space_group": "I4/mmm", "property": "relaxed structure and formation energy", "method": {"name": "r²SCAN", "program": "dft", "known_error": "On alloys and other crystals with few anions or none in our tests, it missed measured formation enthalpies by 0.05 eV per atom and volumes by 1.5% on average. Its competing phases and elements may have used any of our builds. Put on one zero, their energies agreed within 0.13 meV per atom in nine of ten, but about one magnetic run in fifty ended in another state."}, "notes": ["A learned potential took the relaxation's first steps, and DFT finished it. No distortion of lower symmetry was looked for, except any that an order of spins or orbitals brings, so the crystal may be unstable against one.", "The hull is built from a list of measured and predicted phases of these elements, in the same method. Most of those were relaxed by a learned potential and then loosely by DFT, which in a few left the potential's cell as it was.", "The states at the Fermi level are averaged over about 0.1 eV.", "A label such as Ca1 counts that element's sites, in the structure's order.", "The formation energy is relative to fcc Ca, α-Ga and fcc Al.", "Our list of phases has no other structure of this formula, so none was compared."], "values": {"formation_energy_eV_per_atom": -0.18, "energy_above_hull_meV_per_atom": 66, "cohesive_energy_eV_per_atom": 2.55, "band_gap_eV": 0.0, "states_at_fermi_level_per_eV_per_atom": 0.79, "unenhanced_sommerfeld_coefficient_mJ_per_K2_per_mol_of_atoms": 1.87, "density_g_per_cm3": 2.07, "volume_Å3_per_atom": 33.73, "magnetic_order": "none", "dimensions_of_bonding": 3, "is_polar": false, "nearest_neighbours_Å": {"Ca–Al": 3.2, "Ca–Ga": 3.2, "Ca–Ca": 3.57}, "neighbours": {"Ca1": "12 Ca (4 at 3.76, 4 at 3.99 and 4 at 4.02 Å) [cuboctahedron]", "Ca2": "2 Ga at 3.20 Å, 2 Al at 3.20 Å and 9 Ca at 3.57 to 4.02 Å", "Ga": "8 Ca at 3.20 Å [cube]", "Al": "8 Ca at 3.20 Å [cube]"}, "shortest_distances_of_other_pairs_Å": {"Ga–Al": 3.76}, "lowest_mixture_of_other_formulas": [{"formula": "Ca8Al3", "space_group": "P-1", "share_of_atoms": 0.458, "formation_energy_eV_per_atom": -0.185, "structure_is_from": "the Materials Project"}, {"formula": "Ca28Ga11", "space_group": "Imm2", "share_of_atoms": 0.443, "formation_energy_eV_per_atom": -0.362, "structure_is_from": "the Materials Project"}, {"formula": "Ca", "share_of_atoms": 0.099}], "energy_above_that_mixture_meV_per_atom": 66}, "structure": {"cell": {"a": 5.314, "c": 19.109}, "sites": [["Ca", "4e", 0, 0, 0.251], ["Ca", "8g", 0, 0.5, 0.0933], ["Ga", "2a", 0, 0, 0], ["Al", "2b", 0, 0, 0.5]], "relaxed_in": "r²SCAN", "before_relaxation": {"source": "a calculated one from the Alexandria database", "space_group": "I4/mmm", "cell": {"a": 5.33, "c": 18.84}, "sites": [["Ca", "4e", 0, 0, 0.2511], ["Ca", "8g", 0, 0.5, 0.0953], ["Ga", "2a", 0, 0, 0], ["Al", "2b", 0, 0, 0.5]]}}, "notes_on_the_results": {"notes": ["No lower state came from starting with parallel or opposed spins."]}, "run_times": {"relaxation_and_ground_state": ["The learned potential PET-MAD, first guess at the structure, which DFT may not use (8 atoms): 12 s on 4 vCPUs (AMD EPYC).", "r²SCAN single point, 7 runs: from 6 s (8 atoms, 128 k-points, light settings) to 34 s (16 atoms, 64 k-points, spin-polarised, light settings) on 4 vCPUs (AMD EPYC), summing to 1.7 min.", "r²SCAN single point (16 atoms, 64 k-points, spin-polarised, light settings): 12 s on 16 vCPUs (AMD EPYC).", "r²SCAN relaxation (8 atoms, 147 k-points, 5 steps): 15 s on 4 vCPUs (AMD EPYC).", "r²SCAN relaxation (8 atoms, 392 k-points, 4 steps): 10 s on 16 vCPUs (AMD EPYC).", "r²SCAN single point with band energies (8 atoms, 243 k-points, bands at 87 k-points): 6 s on 16 vCPUs (AMD EPYC).", "Together these used 16 vCPU-minutes."]}}